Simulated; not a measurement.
{"formula": "La3Pd7Ga4", "space_group": "C2/m", "property": "orbital make-up of the electronic states", "method": {"name": "r²SCAN, with Löwdin's projections of the states", "program": "our DFT code", "known_error": "In our tests on 61 crystals, our DFT code and VASP agreed within 0.05 eV on a centre and 1 point on a share nine times in ten, but another choice of orbitals often changes a share by 10 to 60% of itself, and typically moves a centre by 0.1 eV, or by 0.3 for an early metal's d and 0.7 for a metal's p."}, "notes": ["Our DFT code projects the states on free atoms' orbitals, made orthogonal by Löwdin's method, and our own script averages over energy, so counts and shares are approximate.", "A shell's centre is the mean energy of the middle 80% of its filled states, over all its element's atoms, and its marks are the means around their 10% and 90% points. Its count includes its share of the bonds, so a formally empty shell has one too.", "Energies are from the Fermi level, and states are counted down to −12 eV, or −17 for La 5d, Ga 4s and Ga 4p. A shell may have gaps between its marks, so its centre is a mean and needn't be a level. Weight in a distant band can pull a mark far out, and the centre too.", "Densities of states are of both spins, and are converged to about 5%, except beside narrow peaks and in dips. Those at the Fermi level are averaged over about 0.1 eV, so beside a steep edge they take in its tail.", "The rest of the states lies in shells that aren't named, such as most elements' outer s, or in no orbital, as between the atoms. Most metals' empty p shells aren't projected on, so their neighbours' counts and shares take in part of that weight.", "The d shell of La is wide enough to take in part of the neighbours' states, so its weight in the filled states and at the Fermi level can be too high.", "The f shell of La is empty in the free atom, so its count is mixed in from other states, and its weight in the filled states and at the Fermi level depends much on the projection."], "structure": {"cell": {"a": 16.143, "b": 4.319, "c": 9.423, "beta": 124.89}, "sites": [["La", "2a", 0, 0, 0], ["La", "4i", 0.3281, 0, 0.3178], ["Pd", "2c", 0, 0, 0.5], ["Pd", "4i", 0.1279, 0, 0.8637], ["Pd", "4i", 0.3045, 0, 0.6694], ["Pd", "4i", 0.492, 0, 0.7213], ["Ga", "4i", 0.1228, 0, 0.3959], ["Ga", "4i", 0.3246, 0, 0.966]], "relaxed_in": "r²SCAN", "starting_structure": "a calculated one from the Alexandria database"}, "values": {"filled_shells": {"La 5d": {"electrons_per_atom": 2.1, "centre_eV": -2.81, "lower_mark_eV": -6.3, "upper_mark_eV": -0.4}, "La 4f": {"electrons_per_atom": 0.2, "centre_eV": -2.17, "lower_mark_eV": -4.5, "upper_mark_eV": -0.3}, "Pd 4d": {"electrons_per_atom": 9.2, "centre_eV": -3.24, "lower_mark_eV": -4.5, "upper_mark_eV": -1.9}, "Ga 4s": {"electrons_per_atom": 1.2, "centre_eV": -6.53, "lower_mark_eV": -7.8, "upper_mark_eV": -1.7}, "Ga 4p": {"electrons_per_atom": 2.0, "centre_eV": -2.72, "lower_mark_eV": -4.9, "upper_mark_eV": -0.4}}, "states_at_the_fermi_level_per_eV_per_atom": 0.47, "mean_states_per_eV_per_atom_in_ranges_from_the_fermi_level": {"−1.5 to 0 eV": 0.45, "−0.3 to 0 eV": 0.47, "0 to 0.3 eV": 0.5, "0 to 1.5 eV": 0.55}, "shares_at_the_fermi_level_percent": {"Ga 4p": 34, "La 5d": 27, "Pd 4d": 21, "La 4f": 4, "Ga 4s": 3, "the rest": 11}, "states_at_the_fermi_level_per_eV_per_atom_of_its_element": {"La 5d": 0.6, "La 4f": 0.085, "Pd 4d": 0.2, "Ga 4s": 0.045, "Ga 4p": 0.57}}, "ground_state": {"method": "r²SCAN", "program": "our DFT code", "energy_above_hull_meV_per_atom": 19, "magnetic_order": "none"}, "notes_on_the_results": {"notes": ["Within 1.5 eV of the Fermi level the density of states, per eV and atom and averaged over about 0.1 eV, is highest (0.68) at +0.95 eV. Within 1.5 eV of the Fermi level it is lowest (0.37) at the lower end of that range."]}, "run_times": {"this_property": ["Our DFT code, r²SCAN single point with density of states (14 atoms, 9×9×9 k-mesh, 17×17×17 k-mesh for the density of states): 4.3 min on 16 vCPUs (AMD EPYC)."]}}